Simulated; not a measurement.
{"formula": "RaSiO2(OH)2", "space_group": "P2_1/c", "property": "electric field gradients and quadrupole couplings", "method": {"name": "r²SCAN", "program": "dft", "known_error": "In our tests on 74 crystals, 83 quadrupole couplings of various elements lay typically 10% from the measured ones, and within 25% four times in five, though small ones can be far off."}, "notes": ["The gradients are for atoms at rest. Vzz is the tensor's principal value of largest size. A coupling is the size of eQVzz/h, for the isotope's tabulated quadrupole moment Q (Stone, IAEA, INDC(NDS)-0833, 2021). A site's number counts its element's sites in the structure's order.", "We haven't compared a gradient at Ra with measurement, so the known error doesn't cover it.", "Our tests had no ²H. Where water or a CH₃, NH₃ or NH₄ group turns, a measured coupling is an average, and can be far smaller.", "The values leave out spin–orbit coupling.", "The remaining notes are on the crystal's structure and ground state.", "Nearly all the compounds of Ra from which the hull is built are copies of like elements' compounds, so a missing competing phase is likelier than usual.", "The gap in r²SCAN is typically 20 to 30% too narrow, by our tests."], "caution": "Some of these results are doubtful; see the notes after them.", "values": {"sites": {"Ra": {"Vzz_1e21_V_per_m2": 21.7, "asymmetry": 0.98}, "H1": {"Vzz_1e21_V_per_m2": 4.39, "asymmetry": 0.04, "isotope": "2H", "quadrupole_coupling_size_MHz": 0.303, "highest_NQR_line_MHz": 0.23}, "H2": {"Vzz_1e21_V_per_m2": 2.11, "asymmetry": 0.14, "isotope": "2H", "quadrupole_coupling_size_MHz": 0.146, "highest_NQR_line_MHz": 0.114}, "Si": {"Vzz_1e21_V_per_m2": -4.2, "asymmetry": 0.92}, "O1": {"Vzz_1e21_V_per_m2": 3.71, "asymmetry": 0.37, "Vzz_axis": "towards a neighbouring Si", "isotope": "17O", "quadrupole_coupling_size_MHz": 2.3, "highest_NQR_line_MHz": 0.672}, "O2": {"Vzz_1e21_V_per_m2": 13.0, "asymmetry": 0.48, "Vzz_axis": "towards a neighbouring H", "isotope": "17O", "quadrupole_coupling_size_MHz": 8.08, "highest_NQR_line_MHz": 2.33}, "O3": {"Vzz_1e21_V_per_m2": 8.76, "asymmetry": 0.65, "Vzz_axis": "at 19° to the line to its nearest atom, an H", "isotope": "17O", "quadrupole_coupling_size_MHz": 5.42, "highest_NQR_line_MHz": 1.52}, "O4": {"Vzz_1e21_V_per_m2": 4.11, "asymmetry": 0.43, "Vzz_axis": "towards a neighbouring Si", "isotope": "17O", "quadrupole_coupling_size_MHz": 2.55, "highest_NQR_line_MHz": 0.739}}}, "structure": {"cell": {"a": 7.382, "b": 7.715, "c": 8.856, "beta": 124.39}, "sites": [["Ra", "4e", 0.161, 0.1715, 0.2473], ["H", "4e", 0.3552, 0.5566, 0.4746], ["H", "4e", 0.3685, 0.4569, 0.108], ["Si", "4e", 0.3116, 0.694, 0.2263], ["O", "4e", 0.1119, 0.6726, 0.6341], ["O", "4e", 0.2688, 0.5435, 0.3436], ["O", "4e", 0.2932, 0.5742, 0.0625], ["O", "4e", 0.4442, 0.2317, 0.6412]], "relaxed_in": "r²SCAN", "starting_structure": "a guess, made by putting other elements into another crystal's structure, with its cell estimated from like compounds, by learned potentials and a fit to DFT's volumes"}, "ground_state": {"method": "r²SCAN", "program": "dft", "energy_above_hull_meV_per_atom": 8, "magnetic_order": "none"}, "notes_on_the_results": {"notes": ["By Löwdin's projections, O2's p orbital along the axis of Vzz holds 1.47 electrons, and the two across it 1.80 each on average; O3's p orbital along the axis of Vzz holds 1.53 electrons, and the two across it 1.79 each on average; O4's p orbital along the axis of Vzz holds 1.63 electrons, and the two across it 1.76 each on average. These counts move charge from anions to cations, so they compare only between sites with like neighbours, and to about 0.03 electron. In our tests such counts followed large changes of a gradient, but not always those of about 10%.", "Where the asymmetry is near 1, Vzz's sign and axis say little.", "The remaining notes are on the crystal's structure and ground state.", "The crystal's relaxation moved far from the starting structure."]}, "run_times": {"this_property": ["r²SCAN single point with electric field gradients (32 atoms, 90 k-points): 14 s on 16 vCPUs (Intel Xeon).", "r²SCAN single point (32 atoms, 90 k-points): 35 s on 16 vCPUs (Intel Xeon).", "Together these used 13 vCPU-minutes."]}}